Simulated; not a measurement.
{"formula": "Pb2PdF6", "space_group": "Cmce", "property": "spin–orbit splittings at the band edges", "method": {"name": "r²SCAN with spin–orbit coupling", "program": "dft", "known_error": "In our tests on 11 semiconductors with no atom heavier than tellurium, r²SCAN's split-off energies were typically 5% under the measured ones (in Carrier and Wei, arXiv:cond-mat/0403409), while its gaps are usually too narrow, and its spin splittings have had only one test against measurement (Sakano et al., arXiv:1205.3005)."}, "notes": ["The bands, and so the gap, were made self-consistent with spin–orbit coupling, with no atom moved.", "The crystal has an inversion, which with time reversal keeps every level twofold, so no band's spins are split.", "The remaining notes are on the crystal's structure and ground state.", "In our tests on compounds of Rh, Ir, Pd, Pt or Au with oxygen or a halogen, the gap in r²SCAN was typically 30 to 50% narrower than HSE06's, which may itself be too wide.", "With spin–orbit coupling a gap in r²SCAN is usually too narrow, so it needn't be nearer the real one than the gap without."], "structure": {"cell": {"a": 16.734, "b": 5.92, "c": 5.906}, "sites": [["Pb", "8d", 0.3378, 0, 0], ["Pd", "4a", 0, 0, 0], ["F", "8e", 0.25, 0.2395, 0.25], ["F", "16g", 0.085, 0.1648, 0.8344]], "relaxed_in": "r²SCAN", "starting_structure": "a calculated one from the Materials Project"}, "values": {"r²SCAN_gap_without_the_coupling_eV": 1.78, "r²SCAN_gap_with_the_coupling_eV": 1.68, "valence_top_at": "Γ", "conduction_bottom_at": "Γ", "valence_spin_splitting_meV": 0, "valence_spin_splitting_coefficient_α_eV_Å": 0, "conduction_spin_splitting_meV": 0, "conduction_spin_splitting_coefficient_α_eV_Å": 0}, "ground_state": {"method": "r²SCAN", "program": "dft", "energy_above_hull_meV_per_atom": 0, "magnetic_order": "none"}, "notes_on_the_results": {"notes": ["Without the coupling, the valence edge at Γ has three levels within 124 meV. With it, the second pair of levels there lies 15 meV lower than the first, and the third 164 meV lower. The closest fit to one threefold level has a split-off energy of 89 meV. That doesn't count as a value, since the fit misses one of the levels by 18 meV.", "Without the coupling, the conduction edge isn't a threefold level that lies clear of the other bands, so it gets no split-off energy."]}, "run_times": {"this_property": ["r²SCAN+SOC single point with band energies (18 atoms, 36 k-points, with a search for the band edges over many further k-points): 12 s on 16 vCPUs (Intel Xeon)."]}}